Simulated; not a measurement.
{"series": "MoO2I2* → MoO2I* + I* on Mo(321)", "what_changes": "the layer that covers the face", "about": "These values are gathered from the members' own records, and the series may have further members that aren't given here. A pair of members is compared in the methods that have both. The methods disagree on it if two put it in opposite orders, each by more than any stated margin, and it's otherwise too close to tell if one is within that margin. Signs are counted likewise. A percentage is null where the mean size is within the margin. Agreement between methods doesn't show that they're right.", "quantities": [{"quantity": "the top above the free molecule, in eV", "methods_and_checks": ["Plane-wave PAW DFT. rev-vdW-DF2 made the structures and vibrations, from starts that learned potentials proposed, and r²SCAN+rVV10, optB88-vdW and RPBE are single points on those structures. optB88-vdW is close kin to rev-vdW-DF2, so their agreement shows little. RPBE has no dispersion, so it binds large fragments too weakly, to the slab and to each other. A star marks what is adsorbed. Energies are electronic, with no zero-point energy unless they say so. PET-MAD ran with D3 dispersion. A covered cell keeps its whole layer, and no barrier to getting through that is counted. Against 15 barriers of small molecules on Ru, Rh, Ir and NiAl, derived from measurements (three are those of functionals that match molecular beams, one of them RPBE), the mean absolute error was 0.41 eV (46% of the mean size) in rev-vdW-DF2, 0.50 (55%) in r²SCAN+rVV10, 0.35 (39%) in optB88-vdW and 0.16 (18%) in RPBE. On average rev-vdW-DF2 put the 7 from the gas 0.56 eV (77%) too low, the 5 splittings on the surface 0.29 eV (31%) too low and the 3 recombinations 0.28 eV (22%) too high. In rev-vdW-DF2, 29 differences between them of over 0.2 eV (0.87 on average) were 58% off, and 86% had the right sign. So rev-vdW-DF2 missed our pass mark (0.2 eV and 25%, with differences under 50% off and 85% right in sign). RPBE met it. Trends between faces are barely tested. No measured case had a halogen, a precursor or a large ligand, or was on Mo or a silicide. That check is of clean faces. Among spectators only two values were checked, water's binding among O on Ru and CO's barrier to burning among O on Rh (with 0.44 of a layer, against the measured 0.5), and the mean absolute error was 0.18 eV (20% of the mean size) in rev-vdW-DF2, 0.33 (37%) in r²SCAN+rVV10, 0.18 (21%) in optB88-vdW and 0.27 (30%) in RPBE. These are too few for a pass."], "members": [{"member": "none", "rev-vdW-DF2": -6.87, "r²SCAN+rVV10": -7.64, "optB88-vdW": -6.7, "RPBE": -4.66}, {"member": "Al*, 6 in the cell, or 5.4 a nm²", "note": "Its own record lists doubts.", "rev-vdW-DF2": -5.61, "r²SCAN+rVV10": -6.01, "optB88-vdW": -5.62, "RPBE": -3.25}, {"member": "I*, 6 in the cell, or 5.4 a nm²", "note": "Its own record lists doubts. ", "rev-vdW-DF2": -2.66, "r²SCAN+rVV10": -3.06, "optB88-vdW": -2.39, "RPBE": 0.38}, {"member": "Si*, 6 in the cell, or 5.4 a nm²", "note": "Its own record lists doubts.", "rev-vdW-DF2": -4.22, "r²SCAN+rVV10": -4.66, "optB88-vdW": -4.15, "RPBE": -1.96}, {"member": "CH3*, 8 in the cell, or 7.2 a nm²", "note": "On the lowest proposed path DFT found no saddle, and its products relaxed straight back to the reactants. The path may rise further, so the barrier is a lower bound for it. Its own record lists doubts. ", "rev-vdW-DF2": -3.11, "r²SCAN+rVV10": -3.62, "optB88-vdW": -3.01, "RPBE": -0.08}, {"member": "CO*, 8 in the cell, or 7.2 a nm²", "note": "Its own record lists doubts. ", "rev-vdW-DF2": -4.59, "r²SCAN+rVV10": -5.06, "optB88-vdW": -4.59, "RPBE": -2.02}, {"member": "H*, 12 in the cell, or 10.8 a nm²", "note": "Its own record lists doubts. ", "rev-vdW-DF2": -5.15, "r²SCAN+rVV10": -5.73, "optB88-vdW": -4.88, "RPBE": -2.67}, {"member": "O*, 12 in the cell, or 10.8 a nm²", "note": "Its own record lists doubts. ", "rev-vdW-DF2": -3.1, "r²SCAN+rVV10": -3.58, "optB88-vdW": -3.11, "RPBE": -0.76}, {"member": "NH*, 14 in the cell, or 12.6 a nm²", "note": "Its own record lists doubts.", "rev-vdW-DF2": -3.63, "r²SCAN+rVV10": -4.13, "optB88-vdW": -3.72, "RPBE": -1.85}, {"member": "B*, 18 in the cell, or 16.2 a nm²", "note": "In DFT a rough band between a minimum of the reactants and one of the products showed no saddle above both, so the top is the highest minimum on it. Its own record lists doubts.", "rev-vdW-DF2": -3.58, "r²SCAN+rVV10": -3.69, "optB88-vdW": -3.6, "RPBE": -1.82}], "agreement": {"margin": 0.05, "all methods but RPBE": {"on_each_member's_sign": {"agree": 10, "disagree": 0}, "on_each_pair's_order": {"agree": 43, "disagree": 0, "too_close_to_tell": 2}}, "all methods": {"on_each_member's_sign": {"agree": 9, "disagree": 1}, "on_each_pair's_order": {"agree": 43, "disagree": 0, "too_close_to_tell": 2}}, "r²SCAN+rVV10 against rev-vdW-DF2": {"on_each_member's_sign": {"agree": 10, "disagree": 0}, "on_each_pair's_order": {"agree": 43, "disagree": 0, "too_close_to_tell": 2}, "mean_difference": -0.466, "mean_absolute_difference_as_percent_of_the_mean_size": 11.0, "mean_absolute_difference_in_changes_between_members_as_percent_of_their_mean_size": 11.5}, "optB88-vdW against rev-vdW-DF2": {"on_each_member's_sign": {"agree": 10, "disagree": 0}, "on_each_pair's_order": {"agree": 43, "disagree": 0, "too_close_to_tell": 2}, "mean_difference": 0.075, "mean_absolute_difference_as_percent_of_the_mean_size": 2.4, "mean_absolute_difference_in_changes_between_members_as_percent_of_their_mean_size": 9.5}, "RPBE against rev-vdW-DF2": {"on_each_member's_sign": {"agree": 9, "disagree": 1}, "on_each_pair's_order": {"agree": 43, "disagree": 0, "too_close_to_tell": 2}, "mean_difference": 2.38, "mean_absolute_difference_as_percent_of_the_mean_size": 56.0, "mean_absolute_difference_in_changes_between_members_as_percent_of_their_mean_size": 32.8}}}]}